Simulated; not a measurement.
{"subject": "A step of wet etching: the Si–O bond of Si(OSi(OH)₃)F₂–OSi(OH)₃, attacked in water by F⁻, with 3 further water molecules", "context": "The cluster is a free molecule that stands for one site of SiO₂, with no lattice to hold it. The etchant is met in ammonium fluoride and buffered HF. Clusters and etchants are crossed systematically, so this needn't be a workable etch, and one step's rate isn't a film's etch rate.", "cluster_smiles": "O[Si](O)(O)O[Si:1](F)(F)[O:2][Si](O)(O)O", "etchant_smiles": "[F-:3]", "numbered_atoms": "1 is the centre, 2 leaves it, and 3 or an atom like it attacks. Protons on N, O, S and halogens are free to move, so the names are of the starting forms.", "total_charge": -1, "method": {"search": "A learned potential (OrbMol-v2), with a correction for the solvent that we fitted to DFT, searched at random for the complexes, intermediates and saddles, with protons passing directly or by way of the other molecules. It kept only paths on which the named etchant breaks the named bond, though a water may bind the centre too, and which leave the cluster's other bonds whole. So an attack by another of the molecules, on another bond or on a capping group may be faster. Most of that search ran on a quicker network that we taught to copy the potential, which then refined the lowest. All structures are closed shells, so no path by way of radicals, or of the solid's own electrons and holes, was searched.", "structures_and_vibrations": "B3LYP-D4 in PySCF, in a C-PCM continuum of water with SMD's radii (but at least 2 Å for metals), then converged the lowest candidates, followed each saddle downhill to both its ends by relaxations in short steps, and gave the vibrations, by differences of its forces. Its basis is def2-SVP on H to F, and def2-TZVP on heavier atoms without the main groups' f functions, with diffuse functions on N, chalcogens and halogens. Every structure, vibration and energy here is from DFT or beyond. ", "energies": "Final energies are single points by PySCF, in the def2-TZVPD basis with density fitting, in SMD's continuum of water at 25 °C, with SMD18's radii for Br and I and at least 2 Å for each metal. Elements past Kr have def2's scalar-relativistic core potentials, and there is no other relativity, no spin–orbit coupling and no counterpoise correction. The second continuum is C-PCM, with 1.2 times the van der Waals radii (1.32 Å for H, and at least 2.4 Å for metals) and no surface tensions. The values in a vacuum are on the same structures. There most ions with two or more negative charges don't bind their last electrons, which only the basis holds in. CCSD(T) is a composite estimate of its basis limit in a vacuum, with ωB97M-V's solvation energy added: Hartree–Fock in quadruple zeta, MP2's correlation extrapolated from triple and quadruple zeta (both by PySCF), and Psi4's DLPNO-CCSD(T) less its local MP2 in triple zeta, with its normal cut-offs, but for a tight one on pairs and looser ones on triples. The bases are jun-cc-pV(n+d)Z for H, B to F and Al to Cl, cc-pwCVnZ for the d block, and aug-cc-pwCVnZ less its highest diffuse shell for the heavier p block, with core potentials from Cu on. The d block's outer cores and the heavier p block's d shells are correlated, and other cores are frozen. On 14 small reactions of ours, the local approximation was 0.014 eV (0.6% of their mean size) from canonical CCSD(T) on average, and at most 0.04 eV (3%), and bound every complex a little too weakly.", "charges_and_bond_orders": "Charges, Wiberg's bond orders (both in intrinsic atomic orbitals) and frontier levels are ωB97M-V's in SMD. Atoms are numbered by their lines in that point's own structure, and angles are in degrees.", "free_energies": "A free energy adds to each method's energy the zero-point and thermal terms of a rigid rotor and harmonic oscillator, with Grimme's free-rotor entropy for soft modes, at 1 mol/L. Each state is the lowest arrangement that was found for it, with no symmetry number or entropy of conformers, so values are for one bond. Changes of conformer and of hydrogen bonds, the moves of protons away from an intermediate's centre or within the reactants' and products' complexes, and a metal's uptake of water are all taken to be fast.", "barriers_and_rates": "The barrier is the largest rise in free energy along the path, from the separate reactants, their complex, or any intermediate that is reached before that rise's top. B3LYP-D4, with estimated thermal terms, judges which minima off the path are so reached. But where such a minimum seemed deep enough to raise the barrier, and its way in lay within about 30 kJ/mol of that top, ωB97M-V at 25 °C settles it for all methods. Every method's barrier is along the path that is lowest by ωB97M-V, which needn't be its own lowest. Rates are Eyring's, with no tunnelling or recrossing. The continuum is that of pure water at 25 °C at every temperature, which is a rough stand-in for a hot or concentrated bath, and its own entropy is counted in the energy. Bringing molecules together costs a gas's entropy here, so a barrier from the separate reactants probably grows too fast with temperature, by roughly 15 kJ/mol in 100 K, and these rates give no reliable activation energy."}, "known_errors": "These calculations missed their check against measurements, in every method. On 31 measured rates of molecules in water, ωB97M-V's barriers are 13 kJ/mol (17%) off on average, which is over a hundredfold in rate. It orders 49 of 53 clearly different pairs of molecules' rates rightly, but its differences are about as far off as the measured ones are large. Against 19 etch rates of Si, Ge and their compounds, each taken as one site's barrier, it's 27 kJ/mol (30%) off, and orders only 16 of 21 clear pairs rightly, so it doesn't predict selectivities. Its 22 activation energies are 30 kJ/mol (51%) too low on average. No molecule tested an oxidation, fluoride's attack on Si, or any bond of Si or Ge but Si–O, and nothing tested HfO₂, ZrO₂, a low-k film or any III–V compound but AlN. For Si–O bonds, ωB97M-V's barriers are 13 kJ/mol (19%) too high on average for four methylsiloxanes with H₃O⁺ and OH⁻, but 30 (30%) too low against six etch rates of silica. In our own tests, three new searches in place of the one, with an earlier and less thorough way of following them up, moved 102 barriers by 4 kJ/mol (6%) on average, 13 of them by over 10, and by at most 26. Converging and vibrating the structures again in a triple-zeta basis on every atom moved 21 smaller cases' barriers by 1.2 kJ/mol (1.4%) on average, and by at most 4. The forces leave out the grid's response. Adding it, on a finer grid, moved 34 structures' free energies by 0.3 kJ/mol on average (0.4% of a typical barrier), and by at most 3.", "separate_reactants": {"about": "The zero of every level is the cluster alone at 1 mol/L, and the etchant together with its waters at 1 mol/L, each in the continuum.", "cluster": {"centre": "Si6", "centre's_charge": 2.1, "centre's_neighbours": [{"atoms": "Si6–O9", "group": "O(Si), which leaves", "length_ang": 1.601, "bond_order": 0.76, "charge": -1.02, "hydrogen_bonds_accepted": 0}, {"atoms": "Si6–O5", "group": "O(Si)", "length_ang": 1.601, "bond_order": 0.76, "charge": -1.02, "hydrogen_bonds_accepted": 0, "angle_from_the_leaving_atom": 112}, {"atoms": "Si6–F7", "group": "F", "length_ang": 1.59, "bond_order": 0.66, "charge": -0.57, "hydrogen_bonds_accepted": 0, "angle_from_the_leaving_atom": 110}, {"atoms": "Si6–F8", "group": "F", "length_ang": 1.59, "bond_order": 0.66, "charge": -0.57, "hydrogen_bonds_accepted": 0, "angle_from_the_leaving_atom": 110}], "highest_filled_eV": -11.694, "lowest_empty_eV": 0.412}, "etchant_with_its_waters": {"molecules": "F⁻ + 3 H₂O", "highest_filled_eV": -11.043, "imaginary_modes_counted_as_real_per_cm": ["44i"]}}, "mechanism": "associative: the centre takes a new group, and the bond breaks afterwards", "lowest_path_found": [{"point": "the reactants' complex", "molecules": "Si₃H₆O₈F₂ + F⁻ + 3 H₂O", "free_energy_at_25_C_kJ_per_mol": {"ωB97M-V": -8.3, "PBE0-D3(BJ)": -15.2, "r²SCAN-D4": -20.4, "LC-ωPBE-D3(BJ)": -4.4, "ωB97M-V in C-PCM": -16.9}, "energy_without_thermal_terms_by_ωB97M-V_kJ_per_mol": -87.5, "centre": "Si6", "centre's_charge": 2.08, "centre's_neighbours": [{"atoms": "Si6–O9", "group": "O(Si), which leaves", "length_ang": 1.597, "bond_order": 0.77, "charge": -1.02, "hydrogen_bonds_accepted": 0}, {"atoms": "Si6–O5", "group": "O(Si)", "length_ang": 1.593, "bond_order": 0.78, "charge": -1.02, "hydrogen_bonds_accepted": 0, "angle_from_the_leaving_atom": 115}, {"atoms": "Si6–F7", "group": "F", "length_ang": 1.597, "bond_order": 0.64, "charge": -0.57, "hydrogen_bonds_accepted": 0, "angle_from_the_leaving_atom": 110}, {"atoms": "Si6–F8", "group": "F", "length_ang": 1.596, "bond_order": 0.64, "charge": -0.57, "hydrogen_bonds_accepted": 0, "angle_from_the_leaving_atom": 108}]}, {"point": "saddle 1", "what": "Between the two ends of its descents, Si6–F14 forms.", "unstable_mode_per_cm": "200i", "that_mode_mostly_changes": ["Si6–F14"], "free_energy_at_25_C_kJ_per_mol": {"ωB97M-V": 2.0, "PBE0-D3(BJ)": 5.0, "r²SCAN-D4": -7.3, "LC-ωPBE-D3(BJ)": 10.4, "ωB97M-V in C-PCM": -1.8}, "energy_without_thermal_terms_by_ωB97M-V_kJ_per_mol": -79.3, "centre": "Si6", "centre's_charge": 2.03, "centre's_neighbours": [{"atoms": "Si6–O9", "group": "O(Si), which leaves", "length_ang": 1.612, "bond_order": 0.74, "charge": -1.02, "hydrogen_bonds_accepted": 0}, {"atoms": "Si6–O5", "group": "O(Si)", "length_ang": 1.609, "bond_order": 0.74, "charge": -1.02, "hydrogen_bonds_accepted": 0, "angle_from_the_leaving_atom": 119}, {"atoms": "Si6–F7", "group": "F", "length_ang": 1.635, "bond_order": 0.58, "charge": -0.61, "hydrogen_bonds_accepted": 0, "angle_from_the_leaving_atom": 100}, {"atoms": "Si6–F8", "group": "F", "length_ang": 1.603, "bond_order": 0.64, "charge": -0.57, "hydrogen_bonds_accepted": 0, "angle_from_the_leaving_atom": 117}, {"atoms": "Si6–F14", "group": "F", "length_ang": 2.273, "bond_order": 0.19, "charge": -0.62, "hydrogen_bonds_accepted": 3, "angle_from_the_leaving_atom": 83}]}, {"point": "intermediate 1", "what": "an adduct", "molecules": "Si₃H₆O₈F₃⁻ + 3 H₂O", "free_energy_at_25_C_kJ_per_mol": {"ωB97M-V": -15.2, "PBE0-D3(BJ)": -14.7, "r²SCAN-D4": -23.0, "LC-ωPBE-D3(BJ)": -8.3, "ωB97M-V in C-PCM": -21.7}, "energy_without_thermal_terms_by_ωB97M-V_kJ_per_mol": -104.3, "centre": "Si6", "centre's_charge": 2.01, "centre's_neighbours": [{"atoms": "Si6–O9", "group": "O(Si), which leaves", "length_ang": 1.649, "bond_order": 0.68, "charge": -1.02, "hydrogen_bonds_accepted": 0}, {"atoms": "Si6–O5", "group": "O(Si)", "length_ang": 1.648, "bond_order": 0.67, "charge": -1.02, "hydrogen_bonds_accepted": 0, "angle_from_the_leaving_atom": 120}, {"atoms": "Si6–F7", "group": "F", "length_ang": 1.724, "bond_order": 0.48, "charge": -0.62, "hydrogen_bonds_accepted": 1, "angle_from_the_leaving_atom": 92}, {"atoms": "Si6–F8", "group": "F", "length_ang": 1.637, "bond_order": 0.6, "charge": -0.6, "hydrogen_bonds_accepted": 0, "angle_from_the_leaving_atom": 120}, {"atoms": "Si6–F14", "group": "F", "length_ang": 1.725, "bond_order": 0.48, "charge": -0.62, "hydrogen_bonds_accepted": 1, "angle_from_the_leaving_atom": 91}]}, {"point": "saddle 2", "what": "Between the two ends of its descents, Si6–O15 forms.", "unstable_mode_per_cm": "50i", "that_mode_mostly_changes": ["Si6–O15"], "free_energy_at_25_C_kJ_per_mol": {"ωB97M-V": 7.9, "PBE0-D3(BJ)": 19.5, "r²SCAN-D4": 8.0, "LC-ωPBE-D3(BJ)": 19.3, "ωB97M-V in C-PCM": 1.3}, "energy_without_thermal_terms_by_ωB97M-V_kJ_per_mol": -78.0, "centre": "Si6", "centre's_charge": 1.99, "centre's_neighbours": [{"atoms": "Si6–O9", "group": "O(Si), which leaves", "length_ang": 1.704, "bond_order": 0.62, "charge": -1.04, "hydrogen_bonds_accepted": 0}, {"atoms": "Si6–O5", "group": "O(Si)", "length_ang": 1.693, "bond_order": 0.59, "charge": -1.03, "hydrogen_bonds_accepted": 0, "angle_from_the_leaving_atom": 90}, {"atoms": "Si6–F7", "group": "F", "length_ang": 1.651, "bond_order": 0.55, "charge": -0.6, "hydrogen_bonds_accepted": 1, "angle_from_the_leaving_atom": 102}, {"atoms": "Si6–F8", "group": "F", "length_ang": 1.679, "bond_order": 0.55, "charge": -0.63, "hydrogen_bonds_accepted": 0, "angle_from_the_leaving_atom": 88}, {"atoms": "Si6–F14", "group": "F", "length_ang": 1.675, "bond_order": 0.56, "charge": -0.62, "hydrogen_bonds_accepted": 0, "angle_from_the_leaving_atom": 157}, {"atoms": "Si6–O15", "group": "OH₂", "length_ang": 2.888, "bond_order": 0.06, "charge": -0.74, "hydrogen_bonds_accepted": 1, "angle_from_the_leaving_atom": 78}]}, {"point": "intermediate 2", "what": "an adduct", "molecules": "Si₃H₈O₉F₃⁻ + 2 H₂O", "free_energy_at_25_C_kJ_per_mol": {"ωB97M-V": 0.4, "PBE0-D3(BJ)": 13.5, "r²SCAN-D4": -0.2, "LC-ωPBE-D3(BJ)": 10.7, "ωB97M-V in C-PCM": -5.0}, "energy_without_thermal_terms_by_ωB97M-V_kJ_per_mol": -89.2, "centre": "Si6", "centre's_charge": 1.94, "centre's_neighbours": [{"atoms": "Si6–O9", "group": "O(Si), which leaves", "length_ang": 1.713, "bond_order": 0.56, "charge": -1.04, "hydrogen_bonds_accepted": 0}, {"atoms": "Si6–O5", "group": "O(Si)", "length_ang": 1.714, "bond_order": 0.58, "charge": -1.02, "hydrogen_bonds_accepted": 0, "angle_from_the_leaving_atom": 98}, {"atoms": "Si6–F7", "group": "F", "length_ang": 1.729, "bond_order": 0.47, "charge": -0.62, "hydrogen_bonds_accepted": 1, "angle_from_the_leaving_atom": 89}, {"atoms": "Si6–F8", "group": "F", "length_ang": 1.698, "bond_order": 0.51, "charge": -0.65, "hydrogen_bonds_accepted": 0, "angle_from_the_leaving_atom": 92}, {"atoms": "Si6–F14", "group": "F", "length_ang": 1.698, "bond_order": 0.51, "charge": -0.65, "hydrogen_bonds_accepted": 0, "angle_from_the_leaving_atom": 168}, {"atoms": "Si6–O15", "group": "OH₂", "length_ang": 1.979, "bond_order": 0.35, "charge": -0.69, "hydrogen_bonds_accepted": 0, "angle_from_the_leaving_atom": 85}]}, {"point": "saddle 3", "what": "Between the two ends of its descents, H27 moves from O15 to O16 and H28 moves from O16 to O17.", "unstable_mode_per_cm": "641i", "that_mode_mostly_changes": ["O17–H28", "O16–H28"], "free_energy_at_25_C_kJ_per_mol": {"ωB97M-V": 33.0, "PBE0-D3(BJ)": 39.4, "r²SCAN-D4": 20.5, "LC-ωPBE-D3(BJ)": 37.8, "ωB97M-V in C-PCM": 34.8}, "energy_without_thermal_terms_by_ωB97M-V_kJ_per_mol": -50.3, "centre": "Si6", "centre's_charge": 1.91, "centre's_neighbours": [{"atoms": "Si6–O9", "group": "O(Si), which leaves", "length_ang": 1.8, "bond_order": 0.49, "charge": -1.01, "hydrogen_bonds_accepted": 1}, {"atoms": "Si6–O5", "group": "O(Si)", "length_ang": 1.738, "bond_order": 0.55, "charge": -1.04, "hydrogen_bonds_accepted": 0, "angle_from_the_leaving_atom": 90}, {"atoms": "Si6–F7", "group": "F", "length_ang": 1.739, "bond_order": 0.47, "charge": -0.64, "hydrogen_bonds_accepted": 0, "angle_from_the_leaving_atom": 89}, {"atoms": "Si6–F8", "group": "F", "length_ang": 1.71, "bond_order": 0.51, "charge": -0.65, "hydrogen_bonds_accepted": 0, "angle_from_the_leaving_atom": 177}, {"atoms": "Si6–F14", "group": "F", "length_ang": 1.732, "bond_order": 0.48, "charge": -0.63, "hydrogen_bonds_accepted": 1, "angle_from_the_leaving_atom": 89}, {"atoms": "Si6–O15", "group": "OH", "length_ang": 1.807, "bond_order": 0.5, "charge": -0.83, "hydrogen_bonds_accepted": 2, "angle_from_the_leaving_atom": 91}], "other_changing_bonds": [{"atoms": "O15–H27", "length_ang": 1.492, "bond_order": 0.21}, {"atoms": "O16–H27", "length_ang": 1.043, "bond_order": 0.63}, {"atoms": "O16–H28", "length_ang": 1.194, "bond_order": 0.44}, {"atoms": "O17–H28", "length_ang": 1.228, "bond_order": 0.4}]}, {"point": "intermediate 3", "what": "an adduct", "molecules": "Si₃H₇O₉F₃²⁻ + H₃O⁺ + H₂O", "free_energy_at_25_C_kJ_per_mol": {"ωB97M-V": 28.6, "PBE0-D3(BJ)": 35.8, "r²SCAN-D4": 19.7, "LC-ωPBE-D3(BJ)": 34.4, "ωB97M-V in C-PCM": 28.1}, "energy_without_thermal_terms_by_ωB97M-V_kJ_per_mol": -60.1, "centre": "Si6", "centre's_charge": 1.92, "centre's_neighbours": [{"atoms": "Si6–O9", "group": "O(Si), which leaves", "length_ang": 1.819, "bond_order": 0.47, "charge": -0.98, "hydrogen_bonds_accepted": 1}, {"atoms": "Si6–O5", "group": "O(Si)", "length_ang": 1.748, "bond_order": 0.55, "charge": -1.04, "hydrogen_bonds_accepted": 0, "angle_from_the_leaving_atom": 90}, {"atoms": "Si6–F7", "group": "F", "length_ang": 1.703, "bond_order": 0.51, "charge": -0.65, "hydrogen_bonds_accepted": 0, "angle_from_the_leaving_atom": 178}, {"atoms": "Si6–F8", "group": "F", "length_ang": 1.733, "bond_order": 0.47, "charge": -0.61, "hydrogen_bonds_accepted": 1, "angle_from_the_leaving_atom": 90}, {"atoms": "Si6–F14", "group": "F", "length_ang": 1.734, "bond_order": 0.48, "charge": -0.64, "hydrogen_bonds_accepted": 0, "angle_from_the_leaving_atom": 88}, {"atoms": "Si6–O15", "group": "OH", "length_ang": 1.793, "bond_order": 0.52, "charge": -0.86, "hydrogen_bonds_accepted": 2, "angle_from_the_leaving_atom": 89}]}, {"point": "saddle 4", "what": "Between the two ends of its descents, H27 moves from O16 to O5.", "unstable_mode_per_cm": "514i", "that_mode_mostly_changes": ["O16–H27", "O5–H27"], "free_energy_at_25_C_kJ_per_mol": {"ωB97M-V": 21.2, "PBE0-D3(BJ)": 27.7, "r²SCAN-D4": 11.3, "LC-ωPBE-D3(BJ)": 26.5, "ωB97M-V in C-PCM": 17.5}, "energy_without_thermal_terms_by_ωB97M-V_kJ_per_mol": -60.5, "note": "By ωB97M-V, with the thermal terms, it lies under a neighbouring minimum, and so is no barrier from that side.", "centre": "Si6", "centre's_charge": 1.92, "centre's_neighbours": [{"atoms": "Si6–O9", "group": "O(Si), which leaves", "length_ang": 1.735, "bond_order": 0.56, "charge": -1.04, "hydrogen_bonds_accepted": 0}, {"atoms": "Si6–O5", "group": "OH(Si)", "length_ang": 1.871, "bond_order": 0.42, "charge": -0.92, "hydrogen_bonds_accepted": 0, "angle_from_the_leaving_atom": 89}, {"atoms": "Si6–F7", "group": "F", "length_ang": 1.723, "bond_order": 0.48, "charge": -0.61, "hydrogen_bonds_accepted": 1, "angle_from_the_leaving_atom": 89}, {"atoms": "Si6–F8", "group": "F", "length_ang": 1.692, "bond_order": 0.52, "charge": -0.64, "hydrogen_bonds_accepted": 0, "angle_from_the_leaving_atom": 94}, {"atoms": "Si6–F14", "group": "F", "length_ang": 1.727, "bond_order": 0.48, "charge": -0.63, "hydrogen_bonds_accepted": 0, "angle_from_the_leaving_atom": 175}, {"atoms": "Si6–O15", "group": "OH", "length_ang": 1.787, "bond_order": 0.53, "charge": -0.86, "hydrogen_bonds_accepted": 2, "angle_from_the_leaving_atom": 94}], "other_changing_bonds": [{"atoms": "O5–H27", "length_ang": 1.201, "bond_order": 0.41}, {"atoms": "O16–H27", "length_ang": 1.214, "bond_order": 0.41}]}, {"point": "intermediate 4", "what": "an adduct", "molecules": "Si₃H₈O₉F₃⁻ + 2 H₂O", "free_energy_at_25_C_kJ_per_mol": {"ωB97M-V": 20.8, "PBE0-D3(BJ)": 29.4, "r²SCAN-D4": 16.4, "LC-ωPBE-D3(BJ)": 27.2, "ωB97M-V in C-PCM": 13.8}, "energy_without_thermal_terms_by_ωB97M-V_kJ_per_mol": -66.6, "note": "It's the same molecule as intermediate 5, but for its conformer and any protons away from the centre, with a like group named as the one that leaves. So no saddle need be crossed between them.", "centre": "Si6", "centre's_charge": 1.94, "centre's_neighbours": [{"atoms": "Si6–O9", "group": "O(Si), which leaves", "length_ang": 1.741, "bond_order": 0.56, "charge": -1.04, "hydrogen_bonds_accepted": 0}, {"atoms": "Si6–O5", "group": "OH(Si)", "length_ang": 1.959, "bond_order": 0.34, "charge": -0.85, "hydrogen_bonds_accepted": 0, "angle_from_the_leaving_atom": 88}, {"atoms": "Si6–F7", "group": "F", "length_ang": 1.69, "bond_order": 0.52, "charge": -0.64, "hydrogen_bonds_accepted": 0, "angle_from_the_leaving_atom": 89}, {"atoms": "Si6–F8", "group": "F", "length_ang": 1.681, "bond_order": 0.53, "charge": -0.64, "hydrogen_bonds_accepted": 0, "angle_from_the_leaving_atom": 94}, {"atoms": "Si6–F14", "group": "F", "length_ang": 1.705, "bond_order": 0.51, "charge": -0.64, "hydrogen_bonds_accepted": 0, "angle_from_the_leaving_atom": 173}, {"atoms": "Si6–O15", "group": "OH", "length_ang": 1.784, "bond_order": 0.52, "charge": -0.86, "hydrogen_bonds_accepted": 2, "angle_from_the_leaving_atom": 92}]}, {"point": "intermediate 5", "what": "an adduct", "molecules": "Si₃H₈O₉F₃⁻ + 2 H₂O", "free_energy_at_25_C_kJ_per_mol": {"ωB97M-V": 19.5, "PBE0-D3(BJ)": 29.7, "r²SCAN-D4": 15.7, "LC-ωPBE-D3(BJ)": 28.9, "ωB97M-V in C-PCM": 15.6}, "energy_without_thermal_terms_by_ωB97M-V_kJ_per_mol": -72.4, "note": "It's the same molecule as intermediate 4, but for its conformer and any protons away from the centre, with a like group named as the one that leaves. So no saddle need be crossed between them.", "centre": "Si6", "centre's_charge": 1.95, "centre's_neighbours": [{"atoms": "Si6–O9", "group": "OH(Si), which leaves", "length_ang": 2.109, "bond_order": 0.27, "charge": -0.86, "hydrogen_bonds_accepted": 0}, {"atoms": "Si6–O5", "group": "O(Si)", "length_ang": 1.722, "bond_order": 0.57, "charge": -1.03, "hydrogen_bonds_accepted": 0, "angle_from_the_leaving_atom": 87}, {"atoms": "Si6–F7", "group": "F", "length_ang": 1.673, "bond_order": 0.54, "charge": -0.64, "hydrogen_bonds_accepted": 0, "angle_from_the_leaving_atom": 175}, {"atoms": "Si6–F8", "group": "F", "length_ang": 1.693, "bond_order": 0.52, "charge": -0.64, "hydrogen_bonds_accepted": 0, "angle_from_the_leaving_atom": 84}, {"atoms": "Si6–F14", "group": "F", "length_ang": 1.715, "bond_order": 0.49, "charge": -0.61, "hydrogen_bonds_accepted": 1, "angle_from_the_leaving_atom": 82}, {"atoms": "Si6–O15", "group": "OH", "length_ang": 1.734, "bond_order": 0.59, "charge": -0.89, "hydrogen_bonds_accepted": 1, "angle_from_the_leaving_atom": 88}]}, {"point": "saddle 5", "what": "Between the two ends of its descents, Si6–O9 breaks.", "unstable_mode_per_cm": "44i", "that_mode_mostly_changes": ["Si6–O9"], "free_energy_at_25_C_kJ_per_mol": {"ωB97M-V": 17.0, "PBE0-D3(BJ)": 29.1, "r²SCAN-D4": 15.1, "LC-ωPBE-D3(BJ)": 28.8, "ωB97M-V in C-PCM": 12.8}, "energy_without_thermal_terms_by_ωB97M-V_kJ_per_mol": -70.4, "note": "By ωB97M-V, with the thermal terms, it lies under a neighbouring minimum, and so is no barrier from that side.", "centre": "Si6", "centre's_charge": 1.96, "centre's_neighbours": [{"atoms": "Si6–O9", "group": "OH(Si), which leaves", "length_ang": 2.367, "bond_order": 0.17, "charge": -0.88, "hydrogen_bonds_accepted": 0}, {"atoms": "Si6–O5", "group": "O(Si)", "length_ang": 1.699, "bond_order": 0.59, "charge": -1.03, "hydrogen_bonds_accepted": 0, "angle_from_the_leaving_atom": 84}, {"atoms": "Si6–F7", "group": "F", "length_ang": 1.685, "bond_order": 0.54, "charge": -0.63, "hydrogen_bonds_accepted": 0, "angle_from_the_leaving_atom": 81}, {"atoms": "Si6–F8", "group": "F", "length_ang": 1.707, "bond_order": 0.5, "charge": -0.6, "hydrogen_bonds_accepted": 1, "angle_from_the_leaving_atom": 81}, {"atoms": "Si6–F14", "group": "F", "length_ang": 1.656, "bond_order": 0.56, "charge": -0.62, "hydrogen_bonds_accepted": 0, "angle_from_the_leaving_atom": 175}, {"atoms": "Si6–O15", "group": "OH", "length_ang": 1.722, "bond_order": 0.61, "charge": -0.89, "hydrogen_bonds_accepted": 1, "angle_from_the_leaving_atom": 84}]}, {"point": "the products' complex", "molecules": "Si₂H₄O₅F₃⁻ + SiH₄O₄ + 2 H₂O", "free_energy_at_25_C_kJ_per_mol": {"ωB97M-V": -10.6, "PBE0-D3(BJ)": -9.1, "r²SCAN-D4": -17.2, "LC-ωPBE-D3(BJ)": -3.5, "ωB97M-V in C-PCM": -16.2}, "energy_without_thermal_terms_by_ωB97M-V_kJ_per_mol": -99.1, "centre": "Si6", "centre's_charge": 2.0, "centre's_neighbours": [{"atoms": "Si6–O9", "group": "OH(Si), which leaves", "length_ang": 5.778, "bond_order": 0, "charge": -0.89, "hydrogen_bonds_accepted": 1}, {"atoms": "Si6–O5", "group": "O(Si)", "length_ang": 1.651, "bond_order": 0.67, "charge": -1.03, "hydrogen_bonds_accepted": 0}, {"atoms": "Si6–F7", "group": "F", "length_ang": 1.637, "bond_order": 0.6, "charge": -0.6, "hydrogen_bonds_accepted": 0}, {"atoms": "Si6–F8", "group": "F", "length_ang": 1.734, "bond_order": 0.47, "charge": -0.63, "hydrogen_bonds_accepted": 1}, {"atoms": "Si6–F14", "group": "F", "length_ang": 1.69, "bond_order": 0.51, "charge": -0.65, "hydrogen_bonds_accepted": 0}, {"atoms": "Si6–O15", "group": "OH", "length_ang": 1.683, "bond_order": 0.67, "charge": -0.88, "hydrogen_bonds_accepted": 1}]}], "barrier": {"at_25_C_kJ_per_mol": {"ωB97M-V": 48.1, "PBE0-D3(BJ)": 54.6, "r²SCAN-D4": 43.5, "LC-ωPBE-D3(BJ)": 46.1, "ωB97M-V in C-PCM": 56.5}, "range_over_the_methods_kJ_per_mol": 13.0, "that_range_as_percent_of_ωB97M-V's_barrier": 27, "by_ωB97M-V_it_runs": "from intermediate 1 to saddle 3", "its_parts_by_ωB97M-V_kJ_per_mol": {"energy_in_a_vacuum": 124.1, "the_continuum": -70.1, "zero_point_energy": -10.5, "thermal_enthalpy": -4.0, "minus_T_times_entropy": 8.7}, "the_same_rise_by_the_structures'_B3LYP-D4_kJ_per_mol": 63.3}, "rates": [{"celsius": 25, "barrier_by_ωB97M-V_kJ_per_mol": 48.1, "log10_of_the_rate_per_second_with_1_mol_per_L_of_etchant": {"ωB97M-V": 4.4, "PBE0-D3(BJ)": 3.2, "r²SCAN-D4": 5.2, "LC-ωPBE-D3(BJ)": 4.7, "ωB97M-V in C-PCM": 2.9}, "log10_of_the_dilute_rate_constant_from_the_separate_reactants_by_ωB97M-V_L_per_mol_s": 7.0}, {"celsius": 80, "barrier_by_ωB97M-V_kJ_per_mol": 49.4, "log10_of_the_rate_per_second_with_1_mol_per_L_of_etchant": {"ωB97M-V": 5.6, "PBE0-D3(BJ)": 4.5, "r²SCAN-D4": 6.2, "LC-ωPBE-D3(BJ)": 5.2, "ωB97M-V in C-PCM": 4.3}}], "another_path": {"mechanism": "associative: the centre takes a new group, and the bond breaks afterwards", "points": ["the reactants' complex", "saddle 1", "intermediate 1", "saddle 2", "intermediate 2", {"point": "saddle 6", "what": "Between the two ends of its descents, Si6–O9 breaks, H26 moves from O16 to O9 and H27 moves from O15 to O16.", "unstable_mode_per_cm": "485i", "that_mode_mostly_changes": ["O9–H26", "O16–H26"], "free_energy_at_25_C_kJ_per_mol": {"ωB97M-V": 41.6, "PBE0-D3(BJ)": 47.5, "r²SCAN-D4": 30.7, "LC-ωPBE-D3(BJ)": 47.9, "ωB97M-V in C-PCM": 38.6}, "energy_without_thermal_terms_by_ωB97M-V_kJ_per_mol": -49.0, "centre": "Si6", "centre's_charge": 1.93, "centre's_neighbours": [{"atoms": "Si6–O9", "group": "O(Si), which leaves", "length_ang": 1.884, "bond_order": 0.41, "charge": -0.94, "hydrogen_bonds_accepted": 1}, {"atoms": "Si6–O5", "group": "O(Si)", "length_ang": 1.744, "bond_order": 0.55, "charge": -1.04, "hydrogen_bonds_accepted": 0, "angle_from_the_leaving_atom": 90}, {"atoms": "Si6–F7", "group": "F", "length_ang": 1.697, "bond_order": 0.52, "charge": -0.65, "hydrogen_bonds_accepted": 0, "angle_from_the_leaving_atom": 177}, {"atoms": "Si6–F8", "group": "F", "length_ang": 1.706, "bond_order": 0.51, "charge": -0.65, "hydrogen_bonds_accepted": 0, "angle_from_the_leaving_atom": 87}, {"atoms": "Si6–F14", "group": "F", "length_ang": 1.727, "bond_order": 0.48, "charge": -0.62, "hydrogen_bonds_accepted": 1, "angle_from_the_leaving_atom": 89}, {"atoms": "Si6–O15", "group": "OH", "length_ang": 1.789, "bond_order": 0.53, "charge": -0.87, "hydrogen_bonds_accepted": 2, "angle_from_the_leaving_atom": 88}], "other_changing_bonds": [{"atoms": "O9–H26", "length_ang": 1.266, "bond_order": 0.36}, {"atoms": "O15–H27", "length_ang": 1.709, "bond_order": 0.12}, {"atoms": "O16–H26", "length_ang": 1.16, "bond_order": 0.47}]}, "the products' complex"], "barrier_at_25_C_kJ_per_mol": {"ωB97M-V": 56.7, "PBE0-D3(BJ)": 62.7, "r²SCAN-D4": 53.6, "LC-ωPBE-D3(BJ)": 56.2, "ωB97M-V in C-PCM": 60.3}}, "net_reaction": {"about": "That bond's reaction with the neutral reagent, between separate molecules in the continuum with no explicit water, each at 1 mol/L but for water, which is pure. Against eight measured equilibria, ωB97M-V's net reactions are 28 kJ/mol (109%) too favourable for the four in which HF replaces a borate's OH, and 6 (47%) off on average for the rest. Against the NBS tables (Wagman et al., J. Phys. Chem. Ref. Data 11, Suppl. 2, 1982), ωB97M-V in SMD hydrates a lone HF 14 kJ/mol (43%) too weakly, and a water 4 kJ/mol (16%) too strongly, which by itself makes the side with HF too high.", "smiles": "F + O[Si](O)(O)O[Si](F)(F)O[Si](O)(O)O >> O[Si](O)(O)O + O[Si](O)(O)O[Si](F)(F)F", "free_energy_at_25_C_kJ_per_mol": {"ωB97M-V": -17.3, "PBE0-D3(BJ)": -13.8, "r²SCAN-D4": -18.5, "LC-ωPBE-D3(BJ)": -13.8, "CCSD(T)": -19.0, "ωB97M-V in C-PCM": -12.8}, "energy_without_thermal_terms_by_ωB97M-V_kJ_per_mol": 5.7}, "other_saddles_or_held_points": {"about": "These are the structures' own B3LYP-D4 energies, with no thermal terms, above the reactants' complex. None is on the paths above.", "list": [{"between": ["intermediate 5", "intermediate 2"], "is_a_saddle": true, "energy_kJ_per_mol": 58.0, "changing_bonds_ang": ["O–H 1.24", "O–H 1.74", "O–H 1.18"]}]}, "starts_in_the_search": 9404, "series": ["SiF–OSi(OH)₃, with F or OSi(OH)₃ on the centre, in which what changes is the number of OSi(OH)₃ groups on the centre", "Si(OSi(OH)₃)F₂–OSi(OH)₃ with each etchant"], "structures_ang": {"the separate cluster": ["O 1.713 0.472 -1.101", "Si 1.113 -1.050 -1.249", "O 2.067 -2.066 -2.074", "O -0.314 -1.092 -2.022", "O 0.940 -1.526 0.313", "Si 0.172 -1.284 1.698", "F -0.730 -2.546 2.050", "F 1.230 -1.191 2.881", "O -0.737 0.033 1.668", "Si -1.156 1.377 0.821", "O -2.109 2.353 1.693", "O 0.155 2.267 0.473", "O -1.874 0.751 -0.518", "H 1.961 0.957 -1.905", "H 2.995 -2.182 -1.819", "H -1.013 -0.510 -1.654", "H -2.981 2.052 1.988", "H 0.835 1.824 -0.079", "H -2.266 1.359 -1.166"], "the reactants' complex": ["O 1.195 1.762 2.539", "Si 0.838 1.336 1.017", "O -0.776 1.271 0.797", "O 1.586 2.384 0.029", "O 1.435 -0.187 0.748", "Si 1.177 -1.720 0.401", "F 2.581 -2.394 0.048", "F 0.671 -2.510 1.691", "O 0.136 -1.977 -0.782", "Si -0.329 -1.564 -2.317", "O -0.521 -2.939 -3.172", "O 0.850 -0.645 -2.964", "O -1.780 -0.855 -2.292", "F -1.755 1.557 -1.506", "O 0.098 -0.008 4.244", "O 0.593 2.004 -2.461", "O -1.953 -0.574 2.491", "H 0.856 1.146 3.246", "H -1.193 1.390 -0.120", "H 1.333 2.346 -0.929", "H 0.185 -3.603 -3.170", "H 0.829 0.338 -2.832", "H -1.832 0.105 -1.986", "H -0.676 -0.297 3.699", "H 0.651 -0.799 4.338", "H -0.373 1.968 -2.203", "H 0.669 2.645 -3.184", "H -2.822 -0.278 2.803", "H -1.674 0.099 1.827"], "saddle 1": ["O 1.196 2.361 0.851", "Si 1.759 1.030 1.605", "O 0.863 0.582 2.882", "O 3.242 1.397 2.193", "O 1.862 -0.215 0.548", "Si 1.441 -0.918 -0.836", "F 2.871 -0.902 -1.629", "F 1.282 -2.513 -0.810", "O 0.533 -0.104 -1.890", "Si -0.670 0.963 -2.167", "O -2.026 0.191 -2.614", "O -0.910 1.917 -0.854", "O -0.116 1.908 -3.378", "F -0.542 -1.204 0.237", "O -0.092 -1.912 2.713", "O -2.328 -2.170 -1.398", "O -2.173 0.660 1.112", "H 0.438 2.273 0.226", "H 0.522 -0.355 2.904", "H 3.874 1.832 1.601", "H -2.205 -0.711 -2.226", "H -1.489 1.550 -0.125", "H -0.657 2.654 -3.676", "H -0.269 -1.792 1.745", "H 0.609 -2.578 2.768", "H -1.631 -1.940 -0.729", "H -1.960 -2.906 -1.911", "H -1.843 1.008 1.955", "H -1.581 -0.106 0.903"], "intermediate 1": ["O -3.452 1.376 0.717", "Si -1.899 0.865 0.795", "O -1.345 0.782 2.348", "O -1.066 1.979 -0.053", "O -1.766 -0.630 0.224", "Si -1.044 -1.870 -0.587", "F -1.481 -1.192 -2.111", "F -1.911 -3.191 -1.017", "O 0.561 -1.779 -0.952", "Si 1.936 -0.925 -0.975", "O 3.207 -1.907 -1.310", "O 2.135 -0.174 0.471", "O 1.979 0.179 -2.167", "F -0.702 -2.681 0.897", "O 0.760 -1.075 2.562", "O 1.429 2.453 0.652", "O -0.431 1.263 -2.688", "H -4.151 0.776 1.017", "H -1.347 1.588 2.885", "H -0.125 2.196 0.223", "H 3.467 -2.561 -0.645", "H 1.664 -0.533 1.280", "H 1.127 0.647 -2.386", "H 0.264 -1.792 2.115", "H 0.087 -0.367 2.657", "H 1.894 2.977 -0.019", "H 1.794 1.537 0.568", "H -0.688 1.659 -1.826", "H -0.896 0.402 -2.674"], "saddle 2": ["O -1.351 0.845 1.734", "Si 0.229 0.341 1.838", "O 0.400 -0.865 2.931", "O 1.167 1.560 2.375", "O 0.519 -0.188 0.360", "Si 1.397 -0.502 -1.053", "F 2.025 -1.978 -0.661", "F 2.111 -0.343 -2.565", "O -0.046 -0.921 -1.856", "Si -1.601 -0.925 -1.392", "O -2.558 -1.160 -2.708", "O -2.102 0.555 -0.871", "O -1.922 -2.094 -0.294", "F 2.621 0.495 -0.493", "O 0.232 2.095 -1.538", "O 1.099 3.590 0.592", "O 0.165 -3.063 1.246", "H -1.763 1.300 2.482", "H 0.306 -1.760 2.533", "H 1.188 2.361 1.785", "H -2.373 -1.929 -3.267", "H -1.970 0.732 0.090", "H -1.189 -2.443 0.267", "H 0.204 2.475 -2.429", "H -0.662 1.725 -1.387", "H 1.985 3.921 0.378", "H 0.799 3.116 -0.224", "H 0.155 -4.008 1.464", "H 0.937 -2.931 0.664"], "intermediate 2": ["O -1.603 1.681 1.977", "Si -0.082 1.221 2.474", "O -0.131 -0.231 3.218", "O 0.404 2.224 3.685", "O 0.852 1.302 1.190", "Si 1.432 0.644 -0.282", "F 2.111 -0.752 0.479", "F 0.900 1.963 -1.209", "O 0.055 -0.290 -0.690", "Si -1.523 -0.430 -0.828", "O -1.829 -0.821 -2.406", "O -2.386 0.930 -0.527", "O -2.039 -1.630 0.172", "F 2.954 1.385 -0.138", "O 2.198 -0.083 -1.955", "O 0.440 -0.378 -3.916", "O 0.240 -2.361 1.559", "H -2.313 1.663 2.636", "H -0.037 -1.050 2.673", "H 0.392 3.176 3.511", "H -2.738 -0.811 -2.739", "H -2.231 1.299 0.375", "H -1.312 -2.061 0.678", "H 1.537 -0.195 -2.705", "H 2.925 0.462 -2.298", "H 0.637 -1.159 -4.456", "H -0.421 -0.575 -3.479", "H 0.586 -3.192 1.919", "H 0.985 -1.929 1.081"], "saddle 3": ["O 1.912 1.024 3.580", "Si 0.918 0.280 2.504", "O -0.617 0.321 3.092", "O 1.502 -1.269 2.409", "O 0.970 0.844 1.014", "Si -0.108 1.470 -0.198", "F -1.169 2.070 -1.439", "F -0.484 2.849 0.741", "O 0.273 0.065 -1.258", "Si 0.281 0.031 -2.875", "O 0.915 -1.362 -3.467", "O -1.240 0.135 -3.503", "O 1.266 1.220 -3.443", "F 1.183 2.356 -0.939", "O -1.512 0.595 0.529", "O -1.749 -1.922 0.417", "O 0.610 -2.187 0.003", "H 0.366 -2.159 -3.451", "H -1.241 0.431 2.335", "H 1.538 -1.817 3.208", "H 1.676 1.919 3.869", "H -1.771 0.814 -3.053", "H 1.463 1.868 -2.736", "H -2.347 1.026 0.301", "H 0.648 -1.316 -0.511", "H -2.017 -2.235 1.296", "H -1.722 -0.881 0.459", "H -0.594 -2.172 0.249", "H 1.050 -1.999 0.870"], "intermediate 3": ["O 2.811 0.035 -0.014", "Si 1.957 0.674 -1.287", "O 1.617 2.260 -1.052", "O 2.979 0.505 -2.564", "O 0.612 -0.178 -1.399", "Si -1.091 0.016 -1.056", "F -1.482 0.076 -2.712", "F -1.262 -1.708 -1.077", "O -0.750 -0.044 0.730", "Si -1.614 0.683 1.909", "O -1.786 2.262 1.503", "O -0.881 0.540 3.367", "O -3.050 -0.069 2.180", "F -2.779 0.107 -0.671", "O -0.990 1.805 -0.986", "O 1.191 -1.472 1.372", "O 0.626 -3.380 -0.238", "H -1.542 2.363 0.542", "H 0.625 2.347 -0.981", "H 2.746 0.955 -3.390", "H 3.676 0.394 0.234", "H -0.078 1.058 3.526", "H -3.527 -0.262 1.356", "H -1.458 2.211 -1.729", "H 1.953 -0.969 0.954", "H 1.053 -2.317 0.807", "H 0.346 -0.873 1.143", "H 0.213 -4.162 0.161", "H -0.115 -2.858 -0.631"], "saddle 4": ["O -0.426 0.727 -3.442", "Si -0.410 1.571 -2.042", "O 0.955 2.454 -1.889", "O -1.770 2.475 -2.170", "O -0.468 0.552 -0.745", "Si -0.291 1.069 1.044", "F -1.886 0.485 1.334", "F -0.165 1.612 2.642", "O 0.330 -0.508 1.417", "Si 1.664 -1.368 1.218", "O 1.313 -2.526 0.087", "O 2.897 -0.399 0.737", "O 2.118 -2.232 2.540", "F -1.004 2.569 0.575", "O 1.317 1.730 0.632", "O -0.947 -1.782 -1.137", "O -2.740 -1.999 0.791", "H 1.963 -3.210 -0.131", "H 1.306 2.342 -0.961", "H -2.021 2.904 -1.335", "H 0.362 0.223 -3.690", "H 2.531 0.519 0.609", "H 2.512 -1.750 3.283", "H 1.576 2.431 1.246", "H -1.676 -1.995 -0.479", "H -0.135 -2.238 -0.794", "H -0.718 -0.605 -0.949", "H -2.516 -1.085 1.080", "H -3.672 -1.965 0.527"], "intermediate 4": ["O -0.855 0.271 -2.728", "Si -1.061 1.366 -1.552", "O 0.150 2.437 -1.407", "O -2.489 2.068 -1.918", "O -1.126 0.563 -0.083", "Si -0.579 1.100 1.719", "F -2.086 0.548 2.249", "F -0.107 1.615 3.248", "O 0.058 -0.507 1.925", "Si 1.166 -1.457 1.275", "O 2.135 -2.208 2.367", "O 0.386 -2.685 0.500", "O 2.075 -0.592 0.201", "F -1.304 2.600 1.358", "O 0.928 1.672 0.955", "O -2.112 -1.813 -0.161", "O 1.444 -1.074 -2.457", "H 2.795 -1.676 2.838", "H 0.612 2.326 -0.525", "H -2.810 2.776 -1.339", "H -0.006 -0.252 -2.689", "H 0.891 -3.409 0.100", "H 1.858 0.373 0.327", "H 1.404 2.297 1.520", "H -2.404 -2.039 -1.059", "H -1.281 -2.323 -0.017", "H -1.563 -0.362 -0.105", "H 2.147 -0.706 -3.013", "H 1.734 -0.908 -1.529"], "intermediate 5": ["O 0.765 -2.165 -1.489", "Si 0.909 -0.599 -1.990", "O 1.887 -0.675 -3.303", "O -0.635 -0.166 -2.372", "O 1.485 0.369 -0.855", "Si 1.098 1.781 0.052", "F 2.029 2.828 -0.862", "F 0.545 3.005 1.083", "O -0.231 0.563 1.146", "Si 0.038 -0.917 1.855", "O 1.633 -0.971 2.141", "O -0.889 -1.081 3.191", "O -0.491 -2.149 0.924", "F -0.297 2.054 -0.907", "O 2.328 1.349 1.196", "O -2.784 0.941 0.741", "O -2.709 -1.325 -0.800", "H 1.542 -2.743 -1.537", "H 2.264 0.147 -3.650", "H -0.838 0.727 -2.024", "H 2.085 -0.126 1.830", "H -0.784 -0.439 3.908", "H -0.010 -2.299 0.075", "H -2.057 -1.009 -1.461", "H 2.372 1.976 1.932", "H -1.199 0.807 0.978", "H -2.997 1.730 0.220", "H -2.911 0.174 0.125", "H -2.149 -1.786 -0.146"], "saddle 5": ["O 1.995 2.417 -1.627", "Si 0.495 1.883 -1.232", "O -0.672 2.989 -1.574", "O 0.176 0.593 -2.202", "O 0.582 1.507 0.321", "Si -0.324 1.024 1.674", "F -1.138 0.160 2.870", "F -1.700 0.782 0.694", "O 0.147 -1.167 0.916", "Si 1.610 -1.635 0.317", "O 1.661 -1.523 -1.309", "O 2.706 -0.711 1.090", "O 1.915 -3.228 0.563", "F -0.797 2.520 2.205", "O 1.150 0.853 2.548", "O -2.308 -0.353 -1.661", "O -1.848 -2.596 -0.116", "H 1.159 -0.781 -1.723", "H -0.783 3.736 -0.966", "H -0.744 0.226 -2.157", "H 2.154 2.703 -2.539", "H 2.271 -0.038 1.688", "H 2.098 -3.518 1.469", "H 1.022 0.443 3.415", "H -2.170 -1.938 -0.773", "H -2.314 0.143 -0.815", "H -3.092 -0.063 -2.151", "H -2.600 -2.750 0.477", "H -0.651 -1.677 0.598"], "the products' complex": ["O -1.062 1.155 1.619", "Si -0.796 -0.410 2.013", "O 0.798 -0.775 1.965", "O -1.322 -0.615 3.550", "O -1.668 -1.307 0.987", "Si -1.676 -2.343 -0.298", "F -2.823 -3.511 -0.298", "F -2.798 -1.328 -1.144", "O 2.475 1.675 -0.396", "Si 1.823 0.675 -1.530", "O 2.984 0.493 -2.671", "O 0.492 1.242 -2.261", "O 1.509 -0.690 -0.682", "F -0.592 -3.418 0.427", "O -0.576 -2.151 -1.558", "O 1.022 2.789 1.705", "O -1.861 1.297 -1.044", "H -0.297 1.794 1.710", "H 1.205 -0.758 1.067", "H -1.317 -1.507 3.927", "H 2.738 0.122 -3.531", "H -0.396 1.248 -1.793", "H 0.817 -1.301 -1.051", "H 3.042 2.399 -0.703", "H -0.912 -1.615 -2.292", "H 1.531 2.690 2.524", "H 1.588 2.398 1.002", "H -1.637 1.329 -0.086", "H -2.293 0.426 -1.156"], "saddle 6": ["O 0.928 -2.202 -1.643", "Si 0.842 -0.599 -1.987", "O 1.637 -0.386 -3.410", "O -0.759 -0.184 -2.128", "O 1.526 0.324 -0.876", "Si 1.148 1.673 0.162", "F 2.017 2.763 -0.806", "F 0.809 2.915 1.282", "O 0.165 0.527 1.288", "Si 0.509 -0.961 1.881", "O 2.122 -1.175 1.969", "O -0.215 -1.145 3.342", "O -0.124 -2.150 0.945", "F 2.563 1.300 1.079", "O -0.379 2.029 -0.699", "O -2.144 1.122 0.940", "O -2.430 -1.265 -0.242", "H 0.610 -2.418 -0.739", "H 1.373 -0.922 -4.173", "H -0.860 0.729 -1.745", "H 2.612 -0.386 1.650", "H -0.011 -0.503 4.039", "H -1.047 -2.008 0.621", "H -3.210 -1.761 -0.535", "H -0.367 2.911 -1.097", "H -1.069 0.808 1.242", "H -1.805 1.670 0.171", "H -1.940 -0.994 -1.058", "H -2.502 0.289 0.524"]}, "run_times": ["search by a learned potential (OrbMol-v2) plus a model of solvation (29 atoms): 993 s on 32 vCPUs (AMD EPYC).", "convergence of saddles, with the descents to their ends, by B3LYP-D4 in C-PCM water, in PySCF, 7 runs (29 atoms): 620 to 1,690 s each on 16 vCPUs (AMD EPYC, Intel Xeon).", "relaxation of the lowest candidates by B3LYP-D4 in C-PCM water, in PySCF, 7 runs (29 atoms): 527 to 791 s each on 16 vCPUs (AMD EPYC, Intel Xeon).", "vibrations by B3LYP-D4 in C-PCM water, in PySCF, 13 runs (29 atoms): 763 to 1,731 s each on 32 vCPUs (AMD EPYC, Intel Xeon).", "def2-TZVPD single points in PySCF, in four functionals in SMD water, and in ωB97M-V also in C-PCM and a vacuum, 15 runs (29 atoms): 720 to 1,419 s each on 8 vCPUs (AMD EPYC, Intel Xeon).", "search by a learned potential (OrbMol-v2) plus a model of solvation, 3 runs (10 to 19 atoms): 83 to 249 s each on 16 vCPUs (AMD EPYC, Intel Xeon).", "relaxation of the lowest candidates by B3LYP-D4 in C-PCM water, in PySCF (19 atoms): 353 s on 8 vCPUs (Intel Xeon).", "vibrations by B3LYP-D4 in C-PCM water, in PySCF, 2 runs (12 to 19 atoms): 113 to 598 s each on 16 vCPUs (AMD EPYC, Intel Xeon).", "relaxation of the lowest candidates by B3LYP-D4 in C-PCM water, in PySCF, 4 runs (2 to 12 atoms): 12 to 435 s each on 4 vCPUs (AMD EPYC, Intel Xeon).", "vibrations by B3LYP-D4 in C-PCM water, in PySCF, 3 runs (2 to 10 atoms): 7 to 75 s each on 4 vCPUs (AMD EPYC, Intel Xeon).", "search by a learned potential (OrbMol-v2) plus a model of solvation, 2 runs (2 to 9 atoms): 11 to 208 s each on 4 vCPUs (AMD EPYC).", "def2-TZVPD single points in PySCF, in four functionals in SMD water, and in ωB97M-V also in C-PCM and a vacuum, 5 runs (2 to 19 atoms): 11 to 899 s each on 4 vCPUs (AMD EPYC, Intel Xeon)."]}